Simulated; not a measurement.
{"series": "A radical breaks one of a surface atom's bonds (the etchant: Cl; the surface: Ge(100)-(2×1), with one Br on each dimer atom; the site: 1; the atom's end groups at first: Br; the atom that the radical attacks: the reacting one; the kind of bond: one to the solid; the earlier steps' gas: Br₂)", "what_changes": "the number of earlier steps on that atom", "about": "These values are gathered from the members' own records, and the series may have further members that aren't given here. A pair of members is compared in the methods that have both. The methods disagree on it if two put it in opposite orders, each by more than any stated margin, and it's otherwise too close to tell if one is within that margin. Signs are counted likewise. A percentage is null where the mean size is within the margin. Agreement between methods doesn't show that they're right.", "quantities": [{"quantity": "the barrier from the lowest earlier minimum on the surface to the saddle, in eV", "methods_and_checks": ["Plane-wave PAW DFT on slabs in the DFT code, with no zero-point terms. A learned potential proposed the structures, r²SCAN+rVV10 converged them, and any other method is a single point on those. For five abstractions of H from silanes and germane by H or Br atoms in the gas, whose measured activation energies are 0.03 to 0.22 eV, r²SCAN+rVV10 and HSE06-D3(BJ) gave no barrier, and CCSD(T) on r²SCAN+rVV10's paths was 67% too low, so all missed our mark. The highest step of one atom's removal didn't predict the measured activation energies of eight whole etches of Si and SiO₂, and missed our mark. Three of those, all by halogens or their atoms, had a stage for which no path to a stable product was found, and the other five were off by 0.8 eV on average (about 80%). RPBE has no dispersion term, so can put a state that dispersion binds, as it does a large adsorbed molecule, far too high. The methods' agreement is therefore also counted without it. A value “on a cluster” is a hybrid's on the slab, corrected to the named method on a cluster that is cut from it, and so isn't independent of that hybrid's."]}, {"quantity": "the largest rise on the whole way from the reactants to the products, any desorption included, in eV", "methods_and_checks": ["Plane-wave PAW DFT on slabs in the DFT code, with no zero-point terms. A learned potential proposed the structures, r²SCAN+rVV10 converged them, and any other method is a single point on those. For five abstractions of H from silanes and germane by H or Br atoms in the gas, whose measured activation energies are 0.03 to 0.22 eV, r²SCAN+rVV10 and HSE06-D3(BJ) gave no barrier, and CCSD(T) on r²SCAN+rVV10's paths was 67% too low, so all missed our mark. The highest step of one atom's removal didn't predict the measured activation energies of eight whole etches of Si and SiO₂, and missed our mark. Three of those, all by halogens or their atoms, had a stage for which no path to a stable product was found, and the other five were off by 0.8 eV on average (about 80%). RPBE has no dispersion term, so can put a state that dispersion binds, as it does a large adsorbed molecule, far too high. The methods' agreement is therefore also counted without it. A value “on a cluster” is a hybrid's on the slab, corrected to the named method on a cluster that is cut from it, and so isn't independent of that hybrid's."]}, {"quantity": "the saddle's energy from the gas, in eV", "methods_and_checks": ["Plane-wave PAW DFT on slabs in the DFT code, with no zero-point terms. A learned potential proposed the structures, r²SCAN+rVV10 converged them, and any other method is a single point on those. For five abstractions of H from silanes and germane by H or Br atoms in the gas, whose measured activation energies are 0.03 to 0.22 eV, r²SCAN+rVV10 and HSE06-D3(BJ) gave no barrier, and CCSD(T) on r²SCAN+rVV10's paths was 67% too low, so all missed our mark. The highest step of one atom's removal didn't predict the measured activation energies of eight whole etches of Si and SiO₂, and missed our mark. Three of those, all by halogens or their atoms, had a stage for which no path to a stable product was found, and the other five were off by 0.8 eV on average (about 80%). RPBE has no dispersion term, so can put a state that dispersion binds, as it does a large adsorbed molecule, far too high. The methods' agreement is therefore also counted without it. A value “on a cluster” is a hybrid's on the slab, corrected to the named method on a cluster that is cut from it, and so isn't independent of that hybrid's."]}, {"quantity": "the adsorption energy, in eV", "methods_and_checks": ["Plane-wave PAW DFT on slabs in the DFT code, with no zero-point terms. A learned potential proposed the structures, r²SCAN+rVV10 converged them, and any other method is a single point on those. For five abstractions of H from silanes and germane by H or Br atoms in the gas, whose measured activation energies are 0.03 to 0.22 eV, r²SCAN+rVV10 and HSE06-D3(BJ) gave no barrier, and CCSD(T) on r²SCAN+rVV10's paths was 67% too low, so all missed our mark. The highest step of one atom's removal didn't predict the measured activation energies of eight whole etches of Si and SiO₂, and missed our mark. Three of those, all by halogens or their atoms, had a stage for which no path to a stable product was found, and the other five were off by 0.8 eV on average (about 80%). RPBE has no dispersion term, so can put a state that dispersion binds, as it does a large adsorbed molecule, far too high. The methods' agreement is therefore also counted without it. A value “on a cluster” is a hybrid's on the slab, corrected to the named method on a cluster that is cut from it, and so isn't independent of that hybrid's."], "members": [{"member": "0, (*Ge)₂(*GeBr)GeBr, bond to *GeBr (a dimer bond)", "note": "Its own record lists a doubt. One of its states has partly filled levels, and so no true spin state.", "r²SCAN+rVV10": -0.59, "HSE06-D3(BJ)": -0.44, "rev-vdW-DF2": -0.74, "RPBE": -0.01, "ωB97M-V on a cluster": -0.33}, {"member": "1, (*Ge)₂GeBr₂, bond to *Ge (a back bond)", "note": "Its own record lists a doubt. One of its states has partly filled levels, and so no true spin state. One of its site's halogens bridges two atoms. Its layer is crowded, and the value includes that strain or its relief. Here the adsorbed radical has already lost most of its spin, and so is chemically bound.", "r²SCAN+rVV10": -0.57, "HSE06-D3(BJ)": -0.23, "rev-vdW-DF2": -0.93, "RPBE": -0.52}, {"member": "2, (*Ge)GeBr₃, bond to *Ge (a back bond)", "note": "Its own record lists a doubt. Earlier steps left its group in a pit, and the value includes the relief of any strain there. Its layer is crowded, and the value includes that strain or its relief.", "r²SCAN+rVV10": -0.61, "HSE06-D3(BJ)": -0.51, "rev-vdW-DF2": -0.76, "RPBE": -0.42, "ωB97M-V on a cluster": -0.36}], "agreement": {"margin": 0.03, "all methods but RPBE and ωB97M-V on a cluster": {"on_each_member's_sign": {"agree": 3, "disagree": 0}, "on_each_pair's_order": {"agree": 0, "disagree": 2, "too_close_to_tell": 1}}, "all methods": {"on_each_member's_sign": {"agree": 2, "disagree": 0, "too_close_to_tell": 1}, "on_each_pair's_order": {"agree": 0, "disagree": 2, "too_close_to_tell": 1}}, "HSE06-D3(BJ) against r²SCAN+rVV10": {"on_each_member's_sign": {"agree": 3, "disagree": 0}, "on_each_pair's_order": {"agree": 1, "disagree": 0, "too_close_to_tell": 2}, "mean_difference": 0.197, "mean_absolute_difference_as_percent_of_the_mean_size": 33.3, "mean_absolute_difference_in_changes_between_members_as_percent_of_their_mean_size": null}, "rev-vdW-DF2 against r²SCAN+rVV10": {"on_each_member's_sign": {"agree": 3, "disagree": 0}, "on_each_pair's_order": {"agree": 0, "disagree": 1, "too_close_to_tell": 2}, "mean_difference": -0.22, "mean_absolute_difference_as_percent_of_the_mean_size": 37.3, "mean_absolute_difference_in_changes_between_members_as_percent_of_their_mean_size": null}, "RPBE against r²SCAN+rVV10": {"on_each_member's_sign": {"agree": 2, "disagree": 0, "too_close_to_tell": 1}, "on_each_pair's_order": {"agree": 0, "disagree": 1, "too_close_to_tell": 2}, "mean_difference": 0.273, "mean_absolute_difference_as_percent_of_the_mean_size": 46.3, "mean_absolute_difference_in_changes_between_members_as_percent_of_their_mean_size": null}, "ωB97M-V on a cluster against r²SCAN+rVV10": {"on_each_member's_sign": {"agree": 2, "disagree": 0}, "on_each_pair's_order": {"agree": 0, "disagree": 0, "too_close_to_tell": 1}, "mean_difference": 0.255, "mean_absolute_difference_as_percent_of_the_mean_size": 42.5, "mean_absolute_difference_in_changes_between_members_as_percent_of_their_mean_size": null}}}, {"quantity": "the reaction energy, in eV", "methods_and_checks": ["Plane-wave PAW DFT on slabs in the DFT code, with no zero-point terms. A learned potential proposed the structures, r²SCAN+rVV10 converged them, and any other method is a single point on those. For five abstractions of H from silanes and germane by H or Br atoms in the gas, whose measured activation energies are 0.03 to 0.22 eV, r²SCAN+rVV10 and HSE06-D3(BJ) gave no barrier, and CCSD(T) on r²SCAN+rVV10's paths was 67% too low, so all missed our mark. The highest step of one atom's removal didn't predict the measured activation energies of eight whole etches of Si and SiO₂, and missed our mark. Three of those, all by halogens or their atoms, had a stage for which no path to a stable product was found, and the other five were off by 0.8 eV on average (about 80%). RPBE has no dispersion term, so can put a state that dispersion binds, as it does a large adsorbed molecule, far too high. The methods' agreement is therefore also counted without it. A value “on a cluster” is a hybrid's on the slab, corrected to the named method on a cluster that is cut from it, and so isn't independent of that hybrid's."], "members": [{"member": "0, (*Ge)₂(*GeBr)GeBr, bond to *GeBr (a dimer bond)", "note": "Its own record lists a doubt. One of its states has partly filled levels, and so no true spin state. It's to the lowest product found. The path's own is -1.35 eV in r²SCAN+rVV10.", "r²SCAN+rVV10": -1.44, "HSE06-D3(BJ)": -1.39, "rev-vdW-DF2": -1.5, "RPBE": -0.67, "ωB97M-V on a cluster": -1.41}, {"member": "1, (*Ge)₂GeBr₂, bond to *Ge (a back bond)", "note": "Its own record lists a doubt. One of its states has partly filled levels, and so no true spin state. One of its site's halogens bridges two atoms. Its layer is crowded, and the value includes that strain or its relief. It's to the lowest product found, which is at another bond or site than the path. The path's own is -2.05 eV in r²SCAN+rVV10. The lowest product also has Ge41–Br73 and Ge49–Br82 formed, and Ge52–Br81 parted, which its energy includes.", "r²SCAN+rVV10": -2.14, "HSE06-D3(BJ)": -2.06, "rev-vdW-DF2": -2.09, "RPBE": -1.49, "ωB97M-V on a cluster": -2.21}, {"member": "2, (*Ge)GeBr₃, bond to *Ge (a back bond)", "note": "Its own record lists a doubt. Earlier steps left its group in a pit, and the value includes the relief of any strain there. Its layer is crowded, and the value includes that strain or its relief.", "r²SCAN+rVV10": -3.92, "HSE06-D3(BJ)": -3.56, "rev-vdW-DF2": -3.85, "RPBE": -5.82, "ωB97M-V on a cluster": -3.72}], "agreement": {"margin": 0.03, "all methods but RPBE and ωB97M-V on a cluster": {"on_each_member's_sign": {"agree": 3, "disagree": 0}, "on_each_pair's_order": {"agree": 3, "disagree": 0}}, "all methods": {"on_each_member's_sign": {"agree": 3, "disagree": 0}, "on_each_pair's_order": {"agree": 3, "disagree": 0}}, "HSE06-D3(BJ) against r²SCAN+rVV10": {"on_each_member's_sign": {"agree": 3, "disagree": 0}, "on_each_pair's_order": {"agree": 3, "disagree": 0}, "mean_difference": 0.163, "mean_absolute_difference_as_percent_of_the_mean_size": 6.5, "mean_absolute_difference_in_changes_between_members_as_percent_of_their_mean_size": 12.5}, "rev-vdW-DF2 against r²SCAN+rVV10": {"on_each_member's_sign": {"agree": 3, "disagree": 0}, "on_each_pair's_order": {"agree": 3, "disagree": 0}, "mean_difference": 0.02, "mean_absolute_difference_as_percent_of_the_mean_size": 2.4, "mean_absolute_difference_in_changes_between_members_as_percent_of_their_mean_size": 5.2}, "RPBE against r²SCAN+rVV10": {"on_each_member's_sign": {"agree": 3, "disagree": 0}, "on_each_pair's_order": {"agree": 3, "disagree": 0}, "mean_difference": -0.16, "mean_absolute_difference_as_percent_of_the_mean_size": 44.3, "mean_absolute_difference_in_changes_between_members_as_percent_of_their_mean_size": 107.7}, "ωB97M-V on a cluster against r²SCAN+rVV10": {"on_each_member's_sign": {"agree": 3, "disagree": 0}, "on_each_pair's_order": {"agree": 3, "disagree": 0}, "mean_difference": 0.0533, "mean_absolute_difference_as_percent_of_the_mean_size": 4.0, "mean_absolute_difference_in_changes_between_members_as_percent_of_their_mean_size": 10.9}}}]}